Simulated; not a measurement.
{"formula": "C9H11FN2O3", "space_group": "P-1", "property": "relaxed structure and formation energy", "method": {"name": "r²SCAN+rVV10", "program": "dft", "known_error": "On molecular and organic crystals with hydrogen in our tests, none with a Hubbard U, it put 14 formation energies 0.1 eV per atom below their measured enthalpies, and made volumes 5% too small, on average. Its competing phases and elements may have used any of our builds. Put on one zero, their energies agreed within 0.13 meV per atom in nine of ten, but about one magnetic run in fifty ended in another state."}, "notes": ["The hull is built from a list of measured and predicted phases of these elements, in the same method. Most of those were relaxed by a learned potential and then loosely by DFT, which in a few left the potential's cell as it was.", "The formation energy leaves out zero-point energy, which matters with so much hydrogen, and in our tests those of compounds rich in N–H bonds lay 0.06 to 0.19 eV per atom below their measured enthalpies.", "The cohesive energy is relative to free atoms, and not to free molecules.", "An organic compound can lie far above the hull and still keep, since its bonds change only over high barriers.", "The groups are judged by their atoms' distances, and leave out bonds to metals.", "A label such as C1 counts that element's sites, in the structure's order.", "The formation energy is relative to graphite, H₂ molecules, O₂ molecules, N₂ molecules and F₂ molecules.", "Our list of phases has no other structure of this formula, so none was compared.", "In a crystal of molecules, the gap in r²SCAN+rVV10 was typically 35 to 45% narrower than by G₀W₀ in our tests."], "structure": {"cell": {"a": 5.356, "b": 9.245, "c": 9.813, "alpha": 102.57, "beta": 99.07, "gamma": 105.8}, "sites": [["C", "2i", 0.0461, 0.428, 0.1858], ["C", "2i", 0.1473, 0.3438, 0.671], ["C", "2i", 0.1681, 0.5106, 0.3212], ["C", "2i", 0.171, 0.844, 0.6216], ["C", "2i", 0.1808, 0.5449, 0.8923], ["C", "2i", 0.2287, 0.7047, 0.5405], ["C", "2i", 0.2716, 0.0324, 0.864], ["C", "2i", 0.3832, 0.9334, 0.76], ["C", "2i", 0.3712, 0.9641, 0.2735], ["H", "2i", -0.0273, 0.8011, 0.6426], ["H", "2i", 0.1014, 0.9606, 0.8934], ["H", "2i", 0.148, 0.9206, 0.5531], ["H", "2i", 0.2066, 0.1156, 0.8156], ["H", "2i", 0.2194, 0.8989, 0.1751], ["H", "2i", 0.3402, 0.4929, 0.3803], ["H", "2i", 0.285, 0.0333, 0.346], ["H", "2i", 0.4175, 0.4055, 0.8636], ["H", "2i", 0.4246, 0.0996, 0.9612], ["H", "2i", 0.4278, 0.8795, 0.3238], ["H", "2i", 0.4408, 0.8483, 0.8092], ["O", "2i", 0.2442, 0.2515, 0.6103], ["O", "2i", 0.296, 0.6147, 0.0174], ["O", "2i", 0.3933, 0.6517, 0.5908], ["N", "2i", 0.0799, 0.6257, 0.3945], ["N", "2i", 0.2568, 0.4294, 0.8119], ["F", "2i", 0.1362, 0.3199, 0.1148]], "relaxed_in": "r²SCAN+rVV10", "before_relaxation": {"source": "a measured one from the Crystallography Open Database", "space_group": "P-1", "cell": {"a": 5.488, "b": 9.37, "c": 9.979, "alpha": 103.47, "beta": 100.2, "gamma": 104.09}, "sites": [["C", "2i", 0.044, 0.4285, 0.1849], ["C", "2i", 0.149, 0.3467, 0.6703], ["C", "2i", 0.1651, 0.5081, 0.3187], ["C", "2i", 0.1692, 0.8416, 0.6201], ["C", "2i", 0.1798, 0.544, 0.8929], ["C", "2i", 0.2244, 0.7016, 0.5393], ["C", "2i", 0.2765, 0.0336, 0.8594], ["C", "2i", 0.3816, 0.9315, 0.7562], ["C", "2i", 0.3838, 0.9734, 0.2786], ["H", "2i", 0.0015, 0.8099, 0.645], ["H", "2i", 0.1349, 0.9693, 0.8864], ["H", "2i", 0.1534, 0.9094, 0.5584], ["H", "2i", 0.2115, 0.1034, 0.8136], ["H", "2i", 0.2478, 0.9187, 0.1908], ["H", "2i", 0.313, 0.4864, 0.3646], ["H", "2i", 0.3183, 0.0414, 0.3439], ["H", "2i", 0.3906, 0.4089, 0.8556], ["H", "2i", 0.4155, 0.0936, 0.9447], ["H", "2i", 0.4343, 0.899, 0.3235], ["H", "2i", 0.4364, 0.8564, 0.8022], ["O", "2i", 0.2469, 0.2575, 0.6095], ["O", "2i", 0.2928, 0.6118, 0.0181], ["O", "2i", 0.3841, 0.6468, 0.5888], ["N", "2i", 0.0774, 0.624, 0.3932], ["N", "2i", 0.2565, 0.4308, 0.812], ["F", "2i", 0.1317, 0.3191, 0.1129]]}}, "values": {"formation_energy_eV_per_atom": -0.402, "energy_above_hull_meV_per_atom": 223, "cohesive_energy_eV_per_atom": 4.79, "band_gap_eV": 3.23, "gap_is_direct": true, "least_direct_gap_eV": 3.23, "density_g_per_cm3": 1.6, "volume_Å3_per_atom": 8.54, "magnetic_order": "none", "covalent_groups_of_non_metals_per_formula_unit": {"C9H11FN2O3": 1}, "dimensions_of_bonding": 0, "is_polar": false, "nearest_neighbours_Å": {"H–N": 1.03, "C–H": 1.08, "C–O": 1.21, "C–F": 1.34, "C–N": 1.38}, "neighbours": {"C1": "1 F at 1.34 Å and 2 C at 1.34 and 1.44 Å", "C2": "1 O at 1.21 Å and 2 N at 1.38 and 1.41 Å", "C3": "1 H at 1.08 Å, 1 C at 1.34 Å and 1 N at 1.39 Å (C–C–N 121°)", "C4": "2 H at 1.09 and 1.10 Å (104° apart) and 2 C at 1.50 and 1.53 Å (C–C–C 112°)", "C5 and C6": "1 O at 1.21 to 1.23 Å, 1 N at 1.38 to 1.45 Å and 1 C at 1.44 to 1.50 Å", "C7 and C9": "3 H at 1.09 Å and 1 C at 1.52 to 1.53 Å", "C8": "1 H at 1.10 Å and 3 C (1 at 1.52 and 2 at 1.53 Å)", "H1, H2, H3, H4, H5, H6, H7, H9, H10 and H11": "1 C at 1.08 to 1.10 Å", "H8": "1 N at 1.03 Å, facing 1 O at 1.85 Å (N–H···O 171°)", "O1, O2 and O3": "1 C at 1.21 to 1.23 Å", "N1": "3 C (1 at 1.39, 1 at 1.41 and 1 at 1.45 Å)", "N2": "1 H at 1.03 Å and 2 C at 1.38 Å (C–N–C 128°)", "F": "1 C at 1.34 Å"}, "lowest_mixture_of_other_formulas": [{"formula": "(NH4)2CO3·H2O", "space_group": "Pnma", "share_of_atoms": 0.327, "formation_energy_eV_per_atom": -0.855, "structure_is_from": "OQMD"}, {"formula": "C", "share_of_atoms": 0.327}, {"formula": "NH4F", "space_group": "P-43m", "share_of_atoms": 0.231, "formation_energy_eV_per_atom": -0.962, "structure_is_from": "our own calculations"}, {"formula": "H2O", "space_group": "R-3", "share_of_atoms": 0.115, "formation_energy_eV_per_atom": -1.067, "structure_is_from": "the Materials Project"}], "energy_above_that_mixture_meV_per_atom": 223}, "measured": ["Measured at 90 K: a = 5.488 Å, b = 9.370 Å, c = 9.979 Å, α = 103.47°, β = 100.20° and γ = 104.09° (Lehmler and Parkin, Acta Crystallographica E, 2008; COD 2217983). The relaxed volume is 5.3% smaller. In the measured cell, the relaxed fractional coordinates put every atom but H within 0.10 Å of its measured place, and every H within 0.22 Å. A measured place of H is often rough, above all where it was found with X-rays, which hardly see H and put it too near the atom that it is bonded to."], "notes_on_the_results": {"notes": ["DFT reaches this structure both by itself and after a learned potential has taken the relaxation's first steps. No distortion of lower symmetry was looked for, except any that an order of spins or orbitals brings, so the crystal may be unstable against one.", "Its volume ends 5% smaller than in the measured structure from which it began. The calculation leaves out thermal and zero-point expansion.", "The strongest bonds, judged by their lengths, form separate C₉H₁₁O₃N₂F groups, and the shortest contact between those is H–O at 1.85 Å. Between atoms other than H it is C–O at 2.86 Å.", "The NH₄F in the mixture lies 11 meV per atom below a measured form, which is in space group P6_3mc (COD 2107259).", "No moments survive from a start with parallel spins.", "The band gap is direct, at Γ. The conduction bands are as low at the zone-boundary point k = (0, 0.5, 0), to within 0.01 eV. Here k is in the reciprocal axes of the conventional cell."]}, "run_times": {"relaxation_and_ground_state": ["The learned potential PET-MAD, first guess at the structure, which DFT may not use (52 atoms): 40 s on 4 vCPUs (AMD EPYC).", "r²SCAN+rVV10 single point, 2 runs (52 atoms, 24 k-points, spin-polarised): 23 to 30 s each on 16 vCPUs (Intel Xeon).", "r²SCAN+rVV10 relaxation, 5 runs (52 atoms): from 10 s (16 k-points, 8 steps) to 39 s (24 k-points, 13 steps) on 16 vCPUs, summing to 1.8 min.", "r²SCAN+rVV10 single point with band energies, 2 runs (52 atoms, 24 k-points): 13 s (bands at 15 k-points) and 28 s (bands at 68 k-points) on 16 vCPUs (Intel Xeon).", "Together these used 57 vCPU-minutes."]}}